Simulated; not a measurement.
{"title": "A matched pair for the selective deposition of Ru: Ru(tmm)(CO)₃, with Hacac as the inhibitor, on Ru(0001) and on SiO₂", "precursor": "Ru(tmm)(CO)₃ [tricarbonyl(trimethylenemethane)ruthenium]", "inhibitor": "Hacac [acetylacetone (enol)]", "co-reactant": "H₂ [hydrogen]", "series": ["Selective deposition: Ru(tmm)(CO)₃ [tricarbonyl(trimethylenemethane)ruthenium], after Hacac [acetylacetone (enol)], on two surfaces. The first is each member in turn, and the second is amorphous SiO₂ with 4.1 OH per nm²", "Selective deposition: each precursor, after Hacac [acetylacetone (enol)], on two surfaces. The first is bare Ru(0001), and the second is amorphous SiO₂ with 4.1 OH per nm²", "Selective deposition: Ru(tmm)(CO)₃ [tricarbonyl(trimethylenemethane)ruthenium], after each inhibitor, on two surfaces. The first is bare Ru(0001), and the second is amorphous SiO₂ with 4.1 OH per nm²", "Selective deposition: Ru(tmm)(CO)₃ [tricarbonyl(trimethylenemethane)ruthenium], after Hacac [acetylacetone (enol)], on two surfaces. The first is bare Ru(0001), and the second is each member in turn"], "method": "Plane-wave PAW DFT, on periodic slabs. Learned potentials quenched any glass and proposed the poses and paths, and r²SCAN+rVV10 refined the lowest, so it gives the structures, bond lengths and charges. The other functionals' energies are single points on those structures, with hybrids only where the slab has a gap. A lower pose or path may exist, and only a few sorts of first reaction were searched. On a layer those were up to three sorts at what is left of the surface, and one attack on the inhibitor.", "known_errors": "Such calculations failed our test of whether they predict a measured selectivity. A kinetic rule, which we fixed beforehand, turned their energies into a call of growth on one surface, on the other, or with no selectivity. It was right for 22 of 50 published cases (44%), where always saying “no selectivity” is right for 25. Of the 25 selective cases it got 6 and had 3 backwards, and it called 9 of the other 25 selective. Where all the functionals agreed it was right for 19 of 38. On 24 further cases it got 11, as does that same guess. This tests the slabs, the energies and that rule together, and says nothing of any one energy's accuracy. The simpler comparisons of rates that are given here weren't tested themselves, and neither they nor the methods' agreement should be read as a forecast of whether or where a film grows. Each surface is one small, ideal patch, which is taken to stay as it is. A rate is that of the most reactive site that was found, however scarce, so a face with few such sites can seem as reactive as one with many. Steps, grain boundaries, dirt, later reactions, the precursor's decomposition in the gas and the growth of nuclei are left out, so a ratio of first steps' rates isn't a film's selectivity. This method's transition states missed our check against measurements: r²SCAN+rVV10 put 18 of 19, mostly of small molecules on silicon and metals, lower against the gas than experiments do, and was off by 0.38 eV on average (76% of their mean size, or 3.7 decades in a rate at 250 °C), and rev-vdW-DF2 by 0.30 eV (59%). A second check judged r²SCAN+rVV10's mean errors by pass marks that we fixed beforehand. Its measurements are mostly of small molecules, and its desorptions mostly of weakly bound ones, near 200 K. The 55 free-energy barriers to desorption from metals were 22% off, mostly too high, which passes, but is no better than guessing one value for all (rev-vdW-DF2 was 30% off, mostly too low, and misses). Without Au and Ag r²SCAN+rVV10's error is 32%, which would miss. The 31 on bare oxides and graphite were 18% off, which passes (rev-vdW-DF2 was 29% off, and misses). The 20 prefactors of desorption were 1.5 decades off, mostly too high, which only just passes, but is no better than guessing one value for all. The 16 free-energy barriers to a first reaction on metals were 26% off, mostly too low, which misses (rev-vdW-DF2 was 26% off, mostly too low, and misses). The 14 free-energy barriers to a layer's decomposition on metals were 51% off, mostly too high, which misses, and is no better than guessing one value for all (rev-vdW-DF2 was 50% off, and misses). The worst was four times too high, in a perfect layer that left its fragments no free site, and 3 more layers gave no value. The 10 chances that a precursor reacts at a collision were 4.2 decades off, too high in 8, which misses, and is no better than guessing one value for all (rev-vdW-DF2 was 4.0 decades off, too high in 8, and misses). About half of those references are our estimates from the dose that saturates a face, whereas the calculation is for its best site. The 12 chances that H₂ or CH₄ reacts at a collision with a metal were 1.6 decades off, too high in 12, which passes (rev-vdW-DF2 was 1.0 decades off, too high in 10, and passes). The 43 full layers' densities were 27% off, which misses. On metals the outcome was right for 42 of 43 molecules that react on heating, and 18 of 27 that leave whole, which misses. Another 5 of its slowest cases hadn't ended. No rate was checked for a precursor of Mo, Ru or Hf, on a native oxide, or for any precursor on a layer. The SiO₂ slab isn't in its lowest form. The values here count from the slab as it was prepared, unless they say otherwise.", "definitions": "Energies are electronic ones, in eV, with no zero-point term. A binding energy, a top and a reaction energy count from the surface and the molecule apart, and are negative where they lie lower. A reaction's top is its highest saddle, or what stands in for one, and its products may lie higher still. Its barrier is that top above the whole molecule's bound state, as it's given. No barrier was searched between that state and the gas or a path's start, so the desorption barrier is taken as the binding's size. A reaction's values are those of the site where its path was followed, and its product may lie lower at another. A table of the fastest reaction's rates takes each method's own fastest at each temperature. But on a layer each reaction's way in from the gas was followed too, and gives the top where it's the harder step. A layer's loss counts from the intact layer, with any co-reactant apart. It's that of one of the better-held molecules, so a weaker one may go sooner, and the last ones later. A method that has no value for it is given r²SCAN+rVV10's in the fates. Those and the uptakes are a freshly dosed layer's, before any co-reactant. A star marks what is bound to the surface, and ·H a molecule or ligand that has taken up a hydrogen.", "rates": {"about": "Rates are by transition-state theory, from each named method's energies on r²SCAN+rVV10's structures, with a value for each temperature. The spread is the range of the methods' logarithms. rev-vdW-DF2 and optB88-vdW are close kin, so their agreement shows little. Gases are ideal, with their translation, rigid rotation, symmetry number and spin. Calculated vibrations are r²SCAN+rVV10's harmonic ones, of the whole molecule and of the surface's light atoms that it engages. A small imaginary one counts as real, and any under 50 cm⁻¹ is raised to that. Estimated vibrations come from a rule of ours, which turns a gas's rigid motions into soft vibrations and is fitted to calculated ones, so their prefactors are only typical ones. On 919 calculated states, most of them outside that fit, it misses the free energy's thermal part by 12% on average (about 13-fold in a rate at 280 °C), and by far more with bulky ligands, so it's shifted to match a like calculated state where there is one. For a bulky precursor that is bonded or reacting on an insulator's layer, that shift instead comes from fits of ours to how tightly its structure is held, made on about 4,000 calculated states. With each face left out in turn, they miss those states' thermal part by 5% on average (about threefold in a rate at 250 °C). They're less sure in the most crowded states, and at a top that is no saddle. On a conductor's layer the same fits are used, and are less sure, since they were made on insulators. They're corrected there by half of their mean miss on the clean face, for that precursor or else for others. Every site is taken to cover 0.2 nm², to match the calculated one, to ignore its neighbours and to trap each molecule that strikes it while it's empty. Desorption follows from that by detailed balance. “At once” marks a constant over kT/h, about 10¹³ s⁻¹, where this theory fails and no spread is given. A reaction's rate is how fast an unreacted site is converted for good, if that were its only reaction. A product can fall back until its by-product leaves, or until a further step uses it up, which is assumed to take a second. Only the time that a site spends unreacted is counted, unless a reaction's note says otherwise, so a rate can exceed that step's. A layer's group that leaves as a molecule counts as lost only once it's in the gas. An H atom that splits off an arriving molecule on a metal is assumed not to return. The rate includes the wait for a molecule, so it can't exceed the collisions, and methods that all reach that limit may still differ on the barrier. Tunnelling, other conformers and a weakly bound molecule's free gliding are left out, so the spread isn't the whole error. These are single steps on an ideal face, and not rates of growth.", "celsius": [150, 250, 350], "pressures_Pa": {"precursor": 10, "inhibitor": 100, "co-reactant": 100}}, "surfaces": {"Ru(0001)": {"is": "bare Ru(0001)", "work_function_eV": {"r²SCAN+rVV10": 5.15}}, "SiO₂": {"is": "amorphous SiO₂ with 4.1 OH per nm²", "note": "This is one patch of 1.5 nm² of one glass, whose sites differ from each other and from other patches'. It has strained small rings, and hollows about 5 Å deep.", "its_form_here": "These are the values of another form of the surface, 0.02 eV below the prepared one in r²SCAN+rVV10, to which it relaxed once a molecule was taken off.", "slab's_band_edges_from_the_vacuum_eV": {"r²SCAN+rVV10": {"highest_filled": -7.92, "lowest_empty": -1.73}, "HSE06-D3(BJ)": {"highest_filled": -8.86, "lowest_empty": -1.55}}}}, "precursor_on_the_clean_surfaces": {"Ru(0001)": {"cell": "1.01 nm², 64 atoms before the gas, 3×3 k-points and 540 eV", "doubts": ["Some of these results are doubtful; see the notes after them."], "whole_molecule": {"held_by": "10 bonds between its C and the face's Ru, 3 bonds between its Ru and the face's Ru and 1 bond between its O and the face's Ru", "shortest_distances_Å": {"its C to the face's Ru": 2.0, "its Ru to the face's Ru": 2.66, "its O to the face's Ru": 2.19}, "its_most_stretched_bond": "Ru–C, by 61%", "bader_charge_of_the_bound_molecule_e": -1.39, "binding_energy_eV": {"r²SCAN+rVV10": -4.17, "rev-vdW-DF2": -3.54, "optB88-vdW": -3.2, "spread": "0.97 eV (23%)"}, "vibrations": "calculated", "desorption": {"log10_prefactor_per_second_at_250_C": 18.9, "log10_rate_constant_per_second": {"r²SCAN+rVV10": [-32.3, -22.5, -15.8], "rev-vdW-DF2": [-24.7, -16.3, -10.7], "optB88-vdW": [-20.7, -13.1, -8.0], "spread": [11.6, 9.4, 7.8]}}}, "fastest_reaction_by_r²SCAN+rVV10_at_250_C": {"equation": "Ru(tmm)(CO)₃ → C₇H₅O₃Ru* + H*, by C–H scission", "doubts": ["Its top is the highest structure on the lowest way through all that DFT's search calculated, and may be no true saddle.", "Some of these results are doubtful; see the notes after them."], "sort": "scission of one of its C–H bonds", "lengths_at_its_top_Å": {"C–H, parting": 1.57}, "bader_charge_of_the_gas's_atoms_at_its_end_e": -1.74, "reaction_energy_eV": {"r²SCAN+rVV10": -4.55, "rev-vdW-DF2": -3.88, "optB88-vdW": -3.49, "spread": "1.06 eV (23%)"}, "vibrations": "calculated", "log10_prefactor_per_second_at_250_C": 13.1, "notes_on_the_results": {"doubts": ["An approximate top stands in for its transition state, so its rate is rough."]}}, "other_reactions": [{"equation": "Ru(tmm)(CO)₃ → Ru(tmm)(CO)₂* + CO*", "doubts": ["Some of these results are doubtful; see the notes after them."], "r²SCAN+rVV10": {"reaction_energy_eV": -4.26}, "notes_on_the_results": {"doubts": ["At 250 °C its product mostly falls back.", "Its top has no imaginary vibration among the atoms that were moved, so it's very flat, or needs more of the face to move.", "Its reaction energy is that of a lower form of the product, to which no way was calculated."]}}], "notes_on_the_results": {"doubts": ["The bound molecule has a bond far longer than in the gas (Ru–C, by 61%), so it's only loosely called whole. Its binding, and the barriers that count from it, are those of a molecule that has already opened or partly come apart."]}}, "SiO₂": {"whole_molecule": {"held_by": "1 hydrogen bond between its O and the face's H", "shortest_distances_Å": {"its O to the face's H": 2.04}, "bader_charge_of_the_bound_molecule_e": 0.04, "binding_energy_eV": {"r²SCAN+rVV10": -0.86, "rev-vdW-DF2": -0.73, "optB88-vdW": -1.06, "HSE06-D3(BJ)": -0.93, "ωB97M-V": -0.89, "spread": "0.33 eV (38%)"}, "vibrations": "calculated", "desorption": {"log10_prefactor_per_second_at_250_C": 17.6, "log10_rate_constant_per_second": {"r²SCAN+rVV10": [8.8, 10.5, 11.6], "rev-vdW-DF2": [10.3, 11.7, 12.7], "optB88-vdW": [6.3, 8.5, 9.9], "HSE06-D3(BJ)": [7.9, 9.8, 11.0], "ωB97M-V": [8.4, 10.2, 11.4], "spread": [4.0, 3.2, 2.8]}}}, "fastest_reaction_by_r²SCAN+rVV10_at_250_C": {"equation": "O–H* + Ru(tmm)(CO)₃ → O–Ru(CO)₃(tmm·H)*", "doubts": ["Some of these results are doubtful; see the notes after them."], "sort": "addition of the face's O–H to its tmm ligand and its Ru", "lengths_at_its_top_Å": {"O–H, parting": 1.51, "H–C, forming": 1.3, "Ru–O, forming": 3.41}, "bader_charge_of_the_gas's_atoms_at_its_end_e": 0.73, "reaction_energy_eV": {"r²SCAN+rVV10": -1.23, "rev-vdW-DF2": -1.05, "optB88-vdW": -1.39, "HSE06-D3(BJ)": -1.19, "ωB97M-V": -1.33, "spread": "0.34 eV (28%)"}, "vibrations": "calculated", "log10_prefactor_per_second_at_250_C": 12.0, "notes_on_the_results": {"doubts": ["By r²SCAN+rVV10 at 250 °C its product mostly falls back, so its rate rests on the assumed further step, and would be higher if that is quicker.", "Its reaction energy is that of a lower form of the product, to which no way was calculated."]}}, "other_reactions": [{"equation": "Ru(tmm)(CO)₃ → Ru(tmm)(CO)₂* + CO", "doubts": ["Some of these results are doubtful; see the notes after them."], "r²SCAN+rVV10": {"reaction_energy_with_the_by_product_in_the_gas_eV": 0.93}, "notes_on_the_results": {"doubts": ["Its saddle is very loose, or another motion's."]}}]}}, "inhibitor_on_the_clean_surfaces": {"Ru(0001)": {"cell": "1.01 nm², 64 atoms before the gas, 3×3 k-points and 540 eV", "whole_molecule": {"held_by": "4 bonds between its C and the face's Ru, 2 bonds between its O and the face's Ru and 1 bond between its H and the face's Ru", "shortest_distances_Å": {"its C to the face's Ru": 2.18, "its O to the face's Ru": 2.11, "its H to the face's Ru": 1.83}, "its_most_stretched_bond": "C–H, by 9%", "bader_charge_of_the_bound_molecule_e": -0.6, "binding_energy_eV": {"r²SCAN+rVV10": -2.17, "rev-vdW-DF2": -1.67, "optB88-vdW": -1.52, "spread": "0.65 eV (30%)"}, "vibrations": "calculated", "desorption": {"log10_prefactor_per_second_at_250_C": 20.0, "log10_rate_constant_per_second": {"r²SCAN+rVV10": [-6.1, -1.1, 2.3], "rev-vdW-DF2": [-0.2, 3.7, 6.3], "optB88-vdW": [1.5, 5.1, 7.5], "spread": [7.6, 6.2, 5.2]}}}, "fastest_reaction_by_r²SCAN+rVV10_at_250_C": {"equation": "Hacac → C₅H₇O₂* + H*, by C–H scission", "doubts": ["Some of these results are doubtful; see the notes after them."], "sort": "scission of one of its C–H bonds", "lengths_at_its_top_Å": {"C–H, parting": 1.39}, "bader_charge_of_the_gas's_atoms_at_its_end_e": -1.01, "vibrations": "calculated", "notes_on_the_results": {"doubts": ["Its reaction energy is that of a lower form of the product, to which no way was calculated."]}}, "other_reactions": [{"equation": "Hacac → acac* + H*, by O–H scission", "doubts": ["Some of these results are doubtful; see the notes after them."], "notes_on_the_results": {"doubts": ["Its reaction energy is that of a lower form of the product, to which no way was calculated."]}}]}, "SiO₂": {"whole_molecule": {"held_by": "1 hydrogen bond between its O and the face's H", "shortest_distances_Å": {"its O to the face's H": 1.67}, "bader_charge_of_the_bound_molecule_e": 0.05, "binding_energy_eV": {"r²SCAN+rVV10": -1.15, "rev-vdW-DF2": -1.07, "optB88-vdW": -1.32, "HSE06-D3(BJ)": -1.18, "ωB97M-V": -1.15, "spread": "0.25 eV (22%)"}, "vibrations": "calculated", "desorption": {"log10_prefactor_per_second_at_250_C": 18.1, "log10_rate_constant_per_second": {"r²SCAN+rVV10": [5.5, 7.9, 9.5], "rev-vdW-DF2": [6.5, 8.7, 10.2], "optB88-vdW": [3.5, 6.3, 8.2], "HSE06-D3(BJ)": [5.1, 7.6, 9.3], "ωB97M-V": [5.5, 7.9, 9.6], "spread": [3.0, 2.4, 2.0]}}}, "fastest_reaction_by_r²SCAN+rVV10_at_250_C": {"equation": "OH* + Hacac → acac* + H₂O", "doubts": ["Some of these results are doubtful; see the notes after them."], "sort": "condensation of its O–H with the face's O–H group", "lengths_at_its_top_Å": {"O–H, parting": 1.37, "Si–O, parting": 1.82, "H–O, forming": 1.07, "Si–O, forming": 1.77}, "desorption_barrier_of_the_by_product_eV": {"r²SCAN+rVV10": 0.53, "rev-vdW-DF2": 0.36, "optB88-vdW": 0.45, "HSE06-D3(BJ)": 0.33, "ωB97M-V": 0.49, "spread": "0.20 eV (38%)"}, "vibrations": "calculated", "log10_prefactor_per_second_at_250_C": 11.8, "notes_on_the_results": {"doubts": ["A stretch of its way has no located saddle, and a higher one may lie there."]}}, "other_reactions": [{"equation": "Hacac → acac* + H*, by O–H scission, opening one of the face's Si–O bonds", "notes_on_the_results": {"doubts": ["At 250 °C its product mostly falls back."]}}]}}, "inhibitor_layers": {"Ru(0001)": {"form": "a layer of C₅H₇O₂ from Hacac, held by C–Ru and O–Ru bonds (Hacac → C₅H₇O₂* + ½ H₂)", "molecules_in_the_cell": 4, "molecules_per_nm2": 2.5, "height_Å": 4.5, "bonds_to_the_face": {"C–Ru": {"for_each_molecule": 3.0, "mean_Å": 2.25}, "O–Ru": {"for_each_molecule": 1.8, "mean_Å": 2.17}}, "share_of_the_face_hidden_from_above": 0.89, "widest_opening_from_above_Å": 1.5, "widest_opening_with_one_missing_Å": 3.9, "energy_of_adding_the_first_eV": {"r²SCAN+rVV10": -2.35, "rev-vdW-DF2": -1.91, "optB88-vdW": -1.8, "spread": "0.55 eV (23%)"}}, "SiO₂": {"doubts": ["Some of these results are doubtful; see the notes after them."], "molecules_in_the_cell": 1, "molecules_per_nm2": 0.7, "height_Å": 4.3, "bonds_to_the_face": {"O–Si": {"for_each_molecule": 2.0, "mean_Å": 1.82}}, "hydrogen_bonds": {"the face's O–H to its O": {"for_each_molecule": 1.0, "mean_Å": 1.97}}, "share_of_the_face_hidden_from_above": 0.24, "widest_opening_from_above_Å": 8.0, "face's_protons_left_in_the_cell": {"O–H": 7}, "energy_of_adding_the_first_eV": {"r²SCAN+rVV10": -1.19, "rev-vdW-DF2": -1.0, "optB88-vdW": -1.19, "HSE06-D3(BJ)": -1.16, "ωB97M-V": -1.25, "spread": "0.25 eV (21%)"}, "notes_on_the_results": {"doubts": ["By r²SCAN+rVV10 this form wouldn't be taken up in 100 s at 100 Pa and then stay for a second, between 100 and 300 °C, so the layer may not form.", "The layer that we call full hides 24% of the face, not counting the face's own groups, and has an opening 8.0 Å wide. One more molecule can be added, and only our criterion on its energy stops the layer there."]}}}, "precursor_on_a_full_layer": {"Ru(0001)": {"cell": "1.57 nm², with 156 atoms in the slab and its layer, 2×2 k-points and a cutoff of 540 eV", "whole_molecule": {"held_by": "no bond or hydrogen bond, going by distances", "shortest_distances_Å": {"its O to an inhibitor's H": 2.35}, "height_of_its_Ru_above_the_undisturbed_layer's_highest_heavy_atom_Å": 0.3, "bader_charge_of_the_bound_molecule_e": -0.02, "binding_energy_eV": {"r²SCAN+rVV10": -0.61, "rev-vdW-DF2": -0.47, "optB88-vdW": -0.69, "spread": "0.22 eV (36%)"}, "vibrations": "estimated", "desorption": {"log10_prefactor_per_second_at_250_C": 17.6, "log10_rate_constant_per_second": {"r²SCAN+rVV10": [11.6, 12.8, "at once"], "rev-vdW-DF2": ["at once", "at once", "at once"], "optB88-vdW": [10.7, 12.0, 12.9]}}}, "other_reactions": [{"equation": "Ru(tmm)(CO)₃ → C₇H₅O₃Ru* + H*, by C–H scission"}, {"equation": "[C₅H₇O₂]* + Ru(tmm)(CO)₃ → [C₅H₇O₂]Ru(tmm)(CO)₂* + CO, where the inhibitor's group is in square brackets", "r²SCAN+rVV10": {"reaction_energy_with_the_by_product_in_the_gas_eV": 1.05}}]}, "SiO₂": "It wasn't calculated, since this layer isn't shown to stay at any of these temperatures, by any of the methods."}, "precursor_on_a_layer_with_one_molecule_missing": {"Ru(0001)": {"cell": "1.57 nm², with 142 atoms in the slab and its layer, 2×2 k-points and a cutoff of 540 eV", "whole_molecule": {"held_by": "no bond or hydrogen bond, going by distances", "shortest_distances_Å": {"its H to the face's Ru": 2.66}, "height_of_its_Ru_above_the_undisturbed_layer's_highest_heavy_atom_Å": 2.5, "bader_charge_of_the_bound_molecule_e": -0.03, "binding_energy_eV": {"r²SCAN+rVV10": -0.8, "rev-vdW-DF2": -0.64, "optB88-vdW": -0.85, "spread": "0.21 eV (26%)"}, "vibrations": "estimated", "desorption": {"log10_prefactor_per_second_at_250_C": 17.6, "log10_rate_constant_per_second": {"r²SCAN+rVV10": [9.4, 11.0, 12.0], "rev-vdW-DF2": [11.3, 12.5, "at once"], "optB88-vdW": [8.7, 10.4, 11.6], "spread": [2.1, null]}}}, "notes_on_the_results": {"doubts": ["The whole precursor binds more strongly once it has entered between the inhibitors, which is listed as a reaction."]}}, "SiO₂": "It wasn't calculated, since this layer isn't shown to stay at any of these temperatures, by any of the methods."}, "comparison": {"about": "These are calculated steps on ideal slabs, and no forecast of whether or where a film grows, even where the methods agree. A rule that we built on such steps called 22 of 50 published cases of selective deposition rightly (44%), where always saying “no selectivity” gets 25. What follows comes from the same states as the rates above. The precursor's uptake is how often an empty site gains it for at least a second. Where the bound molecule stays that long, every collision is assumed to count, less any that a calculated saddle before that state turns back. Otherwise it's the collisions times the chance of its likeliest reaction that leaves its central atom there. It has a range where a product can fall back or carry that atom off, or where the whole molecule, if it ignored its neighbours, would fill most sites but leaves within a second, as the further step that uses that state up takes a second or no time. Where r²SCAN+rVV10 has a by-product leave within that second, its calculated exit is the further step, and gives no range. By our own criterion the inhibitor stays where a lone molecule takes the layer's form within 100 s at 100 Pa, and then can't return to the gas within a second. A form that loses an H to a metal, or an acidic one to a bare metallic nitride's N or a metal's adsorbed O (whose hop to the metal is assumed), stays instead unless it's over 0.2 eV uphill in free energy, with that H adsorbed or gone as H₂ at 0.1 Pa, and always where we lack the H's energy. The layer is then taken to be complete, unless heat removes one of its molecules, or takes one over the top of a scission on a metal (other than a β hydrogen's), within a second, which may only thin it, and the precursor then has no rate. Nor has it where a form that wouldn't last crosses such a top, or loses one of two fragments other than H, sooner than it returns to the gas. Otherwise, where no form stays the surface is taken to be clean, though a few molecules may still break there, and where only another form does, whose layer wasn't calculated, the precursor has no rate. A layer is full by our own cut-off on what a further molecule gains, and a missing molecule's site is as it was before the inhibitor came. Further bonds, cross-links and reactions of a molecule's leftover ligands are left out, and only a few sorts of loss were searched. A form that has given off a by-product is assumed not to return, though on a hydroxylated oxide it might, by taking a neighbouring OH's proton.", "the_inhibitor's_fate": {"Ru(0001)": {"note": "These leave out its decomposition, which has no calculated rate.", "r²SCAN+rVV10": ["stays unless it decomposes", "stays unless it decomposes", "stays unless it decomposes"], "rev-vdW-DF2": ["stays unless it decomposes", "stays unless it decomposes", "stays but may not fill its layer"], "optB88-vdW": ["stays unless it decomposes", "stays unless it decomposes", "stays but may not fill its layer"]}, "SiO₂": {"r²SCAN+rVV10": ["reacts too slowly to stay", "doesn't stay", "doesn't stay"], "rev-vdW-DF2": ["reacts too slowly to stay", "doesn't stay", "doesn't stay"], "optB88-vdW": ["reacts too slowly to stay", "doesn't stay", "doesn't stay"], "HSE06-D3(BJ)": ["reacts too slowly to stay", "doesn't stay", "doesn't stay"], "ωB97M-V": ["reacts too slowly to stay", "reacts too slowly to stay", "doesn't stay"]}}, "log10_of_the_precursor's_uptake_on_Ru(0001)_over_that_on_SiO₂": {"without the inhibitor": {"r²SCAN+rVV10": [7.6, 8.0, "7.0 to 9.6"], "rev-vdW-DF2": [8.5, "7.9 to 9.6", "7.5 to 11.0"], "optB88-vdW": [4.5, "4.7 to 6.4", "4.8 to 8.3"], "spread": [4.0, 2.7]}}, "at_250_C": {"the inhibitor": "By r²SCAN+rVV10, on Ru(0001) the inhibitor stays unless it decomposes, and on SiO₂ it doesn't stay. On Ru(0001) no rate is given for the layer's loss by heat or H₂. On SiO₂ the inhibitor would react in about 10^3.6 s, so a longer dose or a slightly lower barrier would leave some of it. The film's own surface is like Ru(0001), so in this model further doses of the inhibitor would fare on the film as they do there.", "without the inhibitor": "By r²SCAN+rVV10, on Ru(0001) the precursor binds by 4.2 eV and stays, and is assumed to be taken up at every collision, which is an upper limit, as any barrier on its way in is left out. On Ru(0001) its bound state already has a bond far longer than in the gas, and so is partly reacted. On SiO₂ the precursor is taken up by reacting (O–H* + Ru(tmm)(CO)₃ → O–Ru(CO)₃(tmm·H)*), at about 10^-4 s⁻¹. Its calculated uptake is at least tenfold faster on Ru(0001) by all 3 methods."}}, "run_times": {"about": "Measured hours of all the calculations that this pair draws on, most of which other records share. A card is a GPU.", "programs": ["dft", "dft", "PET-MAD-S 1.6.0", "simple-dftd3 1.7"], "r²SCAN+rVV10": {"core_hours": 1522.15}, "rev-vdW-DF2": {"core_hours": 216.91}, "optB88-vdW": {"core_hours": 215.82}, "HSE06-D3(BJ)": {"core_hours": 1.41, "card_hours": 0.1}, "ωB97M-V": {"core_hours": 5.08, "card_hours": 0.23}, "searches, and other runs": {"core_hours": 685.25, "card_hours": 0.32}}}